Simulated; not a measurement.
{"title": "The residual resistivity of Al2La (C15) with vacancies on sites of Al, 5.9 for each 100 of all its sites, which is 9% of its Al sites", "composition, at.%": {"La": 35.4, "Al": 64.6}, "the perfect crystal": "Al2La (C15), Fd-3m (227)", "series": ["The residual resistivity of Al2La (C15) with vacancies on sites of Al", "The residual resistivity of Al2La (C15) with defects, about 6 for each 100 of all the crystal's sites", "The residual resistivity of aluminides with vacancies on sites of Al, about 6 for each 100 of all the crystal's sites"], "method": "The Kubo–Greenwood formula, summed by our own script on the levels and velocities of plane-wave PAW DFT in VASP 6.6.1, in r²SCAN, PBEsol and LDA, all on structures that PBEsol relaxed at 400 eV on 2×2×2 k-points. Each method has one self-consistent run on each cell, on 8 other inequivalent k-points, at 400 eV, with a Gaussian smearing of 0.1 eV and the PBE PAW datasets Al and La. The runs have no spin, and no moments were tried. A periodic cell conducts perfectly by itself, so each one's conductivity, as a mean over directions, was summed with an added scattering rate η of 0.1 to 0.5 eV (a Lorentzian's half width), and fitted to 1/(ρ + aη) + cη. The result is the cells' mean ρ, and the extrapolation is our own. The atoms are at rest, so it leaves out phonons, as well as grain boundaries, surfaces, spin–orbit coupling and localisation beyond the cell.", "structures found by": "Three supercells of different shapes each had 68 La and 136 Al sites. In each, 12 random Al atoms were taken out. Each cell was shaken and relaxed on the learned potential PET-MAD, and PBEsol then relaxed its atoms and its cell. The disorder is frozen in, and wasn't annealed. We didn't calculate whether the crystal would hold so much, or would hold it in this form, so a real film may instead have other defects, clusters or a second phase.", "our tests": "We compared about 680 of our results with about 3 defects for each 100 sites, in PBEsol, with the dilute limit by another method and program, which they needn't match exactly. In hosts with ample carriers, about 530 defects with no spin gave a median of 0.99 times that limit, with four fifths between 0.78 and 1.22 times, and all between 0.3 and 2.5. Another 70 weak scatterers, whose limit is under 5 µΩ·cm, gave 0.8 to 2.3 times, and 34 that were run with spin 0.2 to 1.9. In semimetals and other hosts with few carriers, 46 gave 0.1 to 3.3 times. That leaves out the cases that we call unresolved and ten whose guests lay in another place, and no larger amount was compared. The functionals share these errors, so their spread is no bound on them.", "lab check": "This method narrowly passed its lab check on crystals. r²SCAN (or PBEsol, for three with moments) was off by a factor of 1.32 on average, where our limit for passing is 1.35, against the measured residual resistivities of 21 crystals with 2 to 26% of vacancies or solutes. It gave 0.6 to 1.3 times the measured value, but 3.5 times for one nitride whose perfect crystal is unstable. It put in the right order all ten pairs that differ only in amount, and whose measured values differ by over 20%. None had interstitials or exchanged atoms, and none was of NiAl, TiN, Ru, Mo, Rh or Ir.", "doubts": ["Some of these results are doubtful; see the notes after them."], "results": {"r²SCAN": {"the residual resistivity, in µΩ·cm": 105, "the same from each cell alone, µΩ·cm": [106, 109, 98.5], "the same from η of 0.2 to 0.6 eV, µΩ·cm": 110, "the same for the perfect crystal, which should give zero, µΩ·cm": 8.1, "states at the Fermi level, per eV and atom": 0.51, "the perfect crystal's states there": 0.59}, "PBEsol": {"the residual resistivity, in µΩ·cm": 96.4, "the same from each cell alone, µΩ·cm": [94.5, 102, 93.0], "the same from η of 0.2 to 0.6 eV, µΩ·cm": 102, "the same for the perfect crystal, which should give zero, µΩ·cm": 9.8, "states at the Fermi level, per eV and atom": 0.57, "the perfect crystal's states there": 0.66}, "LDA": {"the residual resistivity, in µΩ·cm": 95.1, "the same from each cell alone, µΩ·cm": [93.1, 100, 91.9], "the same from η of 0.2 to 0.6 eV, µΩ·cm": 100, "the same for the perfect crystal, which should give zero, µΩ·cm": 10.1, "states at the Fermi level, per eV and atom": 0.58, "the perfect crystal's states there": 0.67}}, "the methods' range, as % of their mean": 10, "the resistivity over the number of defects for each 100 of all the sites, µΩ·cm": {"r²SCAN": 18, "PBEsol": 16, "LDA": 16}, "each element's rough share of the states at the Fermi level within the atoms' spheres, in r²SCAN, %": {"La": 76, "Al": 24}, "the relaxed cells, in PBEsol": {"density, g/cm³": 4.83, "the perfect crystal's density, g/cm³": 4.89, "swelling over the perfect crystal with as many sites, % by volume (unsure by 0.5 points or more)": -1.2, "the largest principal strain of any cell against the perfect crystal, at equal volumes, % (unsure by up to 2 points)": 0.2, "rms move of the atoms from their sites, Å": 0.04, "shortest and typical distance from an atom of the first element to the nearest of the second, Å": {"La–La": [3.28, 3.44], "La–Al": [3.24, 3.29], "Al–Al": [2.74, 2.81]}}, "the first cell": {"vectors, Å": [[3.995, -12.038, 8.03], [-12.037, -8.036, -4.006], [8.03, -8.02, -16.072]], "atoms, Å": [["Al", 0.96, -15.03, -15.07], ["Al", 0.99, -13.03, -13.07], ["Al", 3.01, -15.03, -13.08], ["Al", 2.99, -13.02, -15.08], ["Al", 5.01, -11.02, -15.08], ["Al", 5.02, -9.02, -13.03], ["Al", 7.03, -11.0, -13.06], ["Al", 7.04, -9.04, -15.08], ["Al", 1.02, -19.06, -11.07], ["Al", 1.0, -17.06, -9.04], ["Al", 3.05, -19.06, -9.04], ["Al", 3.02, -17.06, -11.07], ["Al", 5.01, -15.03, -11.07], ["Al", 5.01, -13.03, -9.04], ["Al", 7.02, -15.04, -9.03], ["Al", 7.03, -13.03, -11.06], ["Al", -3.0, -19.05, -15.06], ["Al", -3.01, -17.03, -13.07], ["Al", -1.0, -19.06, -13.06], ["Al", -1.01, -17.0, -15.07], ["Al", 0.91, -23.06, -6.98], ["Al", 0.95, -21.1, -5.03], ["Al", -1.03, -11.01, -13.07], ["Al", 5.0, -19.03, -7.07], ["Al", 5.01, -17.02, -5.05], ["Al", 6.98, -17.05, -7.02], ["Al", 9.04, -15.04, -7.04], ["Al", -2.99, -21.02, -9.03], ["Al", -1.04, -23.08, -8.99], ["Al", -1.01, -21.06, -11.04], ["Al", -3.01, -15.05, -11.05], ["Al", -3.02, -13.05, -9.03], ["Al", -1.0, -15.04, -9.04], ["Al", -1.0, -13.03, -11.07], ["Al", 0.99, -11.02, -11.05], ["Al", 0.96, -9.03, -9.06], ["Al", 3.01, -11.01, -9.05], ["Al", 3.03, -9.01, -11.05], ["Al", 4.99, -7.03, -11.05], ["Al", -7.04, -13.03, -13.04], ["Al", -5.06, -15.06, -13.06], ["Al", -5.06, -12.98, -15.04], ["Al", -3.0, -19.06, -7.07], ["Al", -3.0, -17.03, -5.02], ["Al", -1.01, -19.06, -5.02], ["Al", -1.0, -17.06, -7.02], ["Al", 1.01, -15.05, -7.02], ["Al", 1.03, -13.03, -5.02], ["Al", 3.05, -15.05, -5.03], ["Al", 3.02, -13.03, -7.01], ["Al", 5.0, -11.0, -7.03], ["Al", 5.0, -9.02, -5.01], ["Al", -4.98, -19.04, -9.03], ["Al", -5.03, -17.05, -11.04], ["Al", 0.98, -19.06, -2.98], ["Al", 0.97, -17.11, -0.99], ["Al", -1.04, -7.07, -9.05], ["Al", 5.0, -15.05, -3.01], ["Al", 4.97, -13.1, -0.99], ["Al", 6.97, -15.04, -1.0], ["Al", -3.01, -11.04, -7.03], ["Al", -3.03, -9.05, -5.01], ["Al", -1.0, -11.03, -5.01], ["Al", -1.02, -9.03, -7.07], ["Al", 1.03, -4.99, -5.01], ["Al", 3.01, -6.96, -5.01], ["Al", 3.0, -4.99, -6.99], ["Al", -7.05, -11.03, -11.03], ["Al", -3.03, -21.03, -1.01], ["Al", -5.04, -11.04, -9.03], ["Al", -1.04, -21.06, -3.03], ["Al", -3.0, -15.06, -3.04], ["Al", -3.0, -13.06, -0.99], ["Al", -1.0, -15.06, -0.99], ["Al", -0.99, -13.06, -3.0], ["Al", 1.02, -11.05, -3.0], ["Al", 1.02, -9.04, -1.0], ["Al", 3.03, -11.09, -0.99], ["Al", 3.02, -9.04, -3.0], ["Al", -7.04, -15.06, -7.01], ["Al", -7.03, -13.08, -4.99], ["Al", -4.99, -15.08, -5.01], ["Al", -5.03, -13.06, -7.01], ["Al", -3.0, -19.07, 0.97], ["Al", -5.01, -7.02, -5.05], ["Al", -1.01, -17.11, 0.99], ["Al", 1.03, -15.07, 0.98], ["Al", 2.99, -15.06, 2.98], ["Al", 3.01, -13.12, 0.96], ["Al", -7.0, -17.11, -0.94], ["Al", -5.05, -19.04, -0.99], ["Al", -6.98, -11.08, -3.0], ["Al", -5.01, -11.08, -1.04], ["Al", -5.02, -9.08, -3.01], ["Al", -3.02, -7.03, -3.02], ["Al", -3.03, -5.01, -1.02], ["Al", -1.01, -7.04, -1.01], ["Al", -1.01, -5.01, -3.01], ["Al", 0.99, -3.03, -2.97], ["Al", -11.04, -9.09, -5.0], ["Al", -9.08, -11.07, -4.99], ["Al", -7.03, -15.06, 1.04], ["Al", 1.01, -21.09, -13.04], ["Al", -5.02, -15.07, 3.06], ["Al", -5.01, -13.07, 1.01], ["Al", -3.0, -11.06, 1.0], ["Al", 5.02, -17.06, -13.07], ["Al", -1.0, -11.05, 3.05], ["Al", -1.01, -9.04, 1.0], ["Al", 1.03, -7.05, 1.0], ["Al", 9.04, -13.04, -13.05], ["Al", -9.02, -15.07, -0.97], ["Al", -9.03, -13.08, -3.01], ["Al", 4.97, -23.07, -11.03], ["Al", 5.01, -21.03, -9.06], ["Al", 3.0, -11.02, -17.08], ["Al", -1.02, -13.01, 5.04], ["Al", 0.98, -11.05, 5.03], ["Al", 9.04, -17.04, -9.03], ["Al", 11.03, -19.06, -9.02], ["Al", 3.02, -9.04, 5.05], ["Al", -2.97, -15.05, -19.06], ["Al", -0.97, -15.06, -17.09], ["Al", 3.01, -25.09, -11.04], ["La", 4.01, -12.01, -12.07], ["La", 6.05, -10.04, -10.03], ["La", -4.0, -16.04, -16.08], ["La", -2.06, -13.96, -14.04], ["La", 3.98, -16.03, -8.05], ["La", 6.07, -13.99, -6.05], ["La", 8.01, -12.03, -8.02], ["La", -1.97, -18.02, -10.07], ["La", 0.0, -16.04, -12.08], ["La", 2.01, -14.04, -10.04], ["La", 3.97, -20.05, -3.99], ["La", 6.0, -18.04, -2.03], ["La", 7.98, -16.05, -4.02], ["La", -2.1, -22.01, -6.0], ["La", 0.0, -20.09, -8.03], ["La", 2.04, -18.07, -6.04], ["La", -0.01, -12.02, -8.03], ["La", 1.99, -10.03, -6.02], ["La", 3.98, -7.98, -8.04], ["La", -6.05, -14.05, -10.02], ["La", -4.04, -12.08, -12.03], ["La", -2.04, -10.04, -10.1], ["La", 0.0, -16.06, -4.01], ["La", 2.0, -14.1, -2.04], ["La", 4.02, -12.05, -3.99], ["La", -5.99, -18.08, -6.07], ["La", -4.03, -16.07, -8.01], ["La", -1.97, -14.01, -6.04], ["La", 4.02, -16.16, 0.02], ["La", 5.97, -14.05, 1.97], ["La", -4.04, -20.05, -3.94], ["La", -2.02, -18.03, -2.04], ["La", 0.01, -8.02, -4.02], ["La", 2.0, -6.03, -2.02], ["La", -8.01, -11.98, -7.97], ["La", -6.05, -10.01, -5.99], ["La", -4.02, -8.1, -8.04], ["La", -2.03, -6.03, -6.05], ["La", 0.04, -12.06, 0.01], ["La", 2.01, -10.06, 2.03], ["La", -7.99, -16.12, -3.95], ["La", -6.01, -14.08, -1.99], ["La", -3.98, -12.11, -4.05], ["La", -2.01, -10.04, -2.0], ["La", -0.02, -16.08, 3.99], ["La", 1.98, -14.03, 6.0], ["La", 3.99, -12.06, 4.06], ["La", -6.02, -18.06, 2.04], ["La", -3.98, -16.08, 0.05], ["La", -2.02, -14.07, 2.03], ["La", -4.04, -8.04, -0.03], ["La", 6.02, -14.04, -14.07], ["La", -0.03, -4.06, 0.04], ["La", -10.01, -10.0, -2.0], ["La", -8.0, -8.1, -4.07], ["La", -6.06, -6.0, -2.01], ["La", 4.03, -20.09, -12.05], ["La", 6.03, -17.99, -10.03], ["La", 8.04, -16.07, -12.06], ["La", -2.0, -22.06, -14.05], ["La", -8.02, -12.06, 0.0], ["La", 1.99, -18.05, -14.07], ["La", 8.0, -20.05, -8.05], ["La", 10.0, -18.04, -6.0], ["La", 0.04, -24.09, -12.02], ["La", 1.96, -22.02, -9.98], ["La", 0.0, -12.08, -16.09], ["La", 2.01, -10.01, -14.06]]}, "notes_on_the_results": {"doubts": ["The perfect crystal should give zero, but gives 9.8 µΩ·cm in PBEsol and 10 µΩ·cm in LDA, as the fit can take low transitions between a crystal's own bands for scattering. This value may be too high by about as much."]}, "run_times": ["relaxations with the learned potential PET-MAD, and not DFT, 4 runs (192 to 204 atoms): 20 to 781 s each on 4 vCPUs (AMD EPYC, Intel Xeon).", "PBEsol relaxation, in VASP, 8 runs (192 to 204 atoms): 1,070 to 5,297 s each on 32 vCPUs (AMD EPYC, Intel Xeon).", "single point with optical matrix elements, in VASP, with no result as it passed its time limit, 3 runs: 36,004 s each on 32 vCPUs (AMD EPYC).", "r²SCAN single point with optical matrix elements, in VASP, 6 runs (192 to 204 atoms): 7,909 to 33,299 s each on 32 vCPUs (AMD EPYC, Intel Xeon).", "PBEsol single point with optical matrix elements, in VASP, 6 runs (192 to 204 atoms): 2,446 to 5,635 s each on 32 vCPUs (AMD EPYC).", "LDA single point with optical matrix elements, in VASP, 6 runs (192 to 204 atoms): 2,407 to 3,683 s each on 32 vCPUs (AMD EPYC, Intel Xeon)."]}